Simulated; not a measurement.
{"formula": "Ba3Cu2Ga3", "space_group": "C2/m", "property": "orbital make-up of the electronic states", "method": {"name": "r²SCAN, with Löwdin's projections of the states", "program": "our DFT code", "known_error": "In our tests on 61 crystals, our DFT code and VASP agreed within 0.05 eV on a centre and 1 point on a share nine times in ten, but another choice of orbitals often changes a share by 10 to 60% of itself, and typically moves a centre by 0.1 eV, or by 0.3 for an early metal's d and 0.7 for a metal's p."}, "notes": ["Our DFT code projects the states on free atoms' orbitals, made orthogonal by Löwdin's method, and our own script averages over energy, so counts and shares are approximate.", "A shell's centre is the mean energy of the middle 80% of its filled states, over all its element's atoms, and its marks are the means around their 10% and 90% points. Its count includes its share of the bonds, so a formally empty shell has one too.", "Energies are from the Fermi level, and states are counted down to −12 eV, or −17 for Ba 5p, Ga 4s and Ga 4p. A shell may have gaps between its marks, so its centre is a mean and needn't be a level. Weight in a distant band can pull a mark far out, and the centre too.", "Densities of states are of both spins, and are converged to about 5%, except beside narrow peaks and in dips. Those at the Fermi level are averaged over about 0.1 eV, so beside a steep edge they take in its tail.", "The rest of the states lies in shells that aren't named, such as most elements' outer s, or in no orbital, as between the atoms. Most metals' empty p shells aren't projected on, so their neighbours' counts and shares take in part of that weight.", "The empty d shell of Ba is projected on for the shares, and not for the counts.", "The d shell of Ba is wide enough to take in part of the neighbours' states, so its weight at the Fermi level can be too high.", "These states are calculated without spin–orbit coupling, which would split Ba 5p."], "structure": {"cell": {"a": 18.286, "b": 4.275, "c": 5.908, "beta": 98.18}, "sites": [["Ba", "2a", 0, 0, 0], ["Ba", "4i", 0.1503, 0, 0.5477], ["Cu", "4i", 0.2206, 0, 0.062], ["Ga", "2d", 0, 0.5, 0.5], ["Ga", "4i", 0.3431, 0, 0.9375]], "relaxed_in": "r²SCAN", "starting_structure": "a calculated one from the Alexandria database"}, "values": {"filled_shells": {"Ba 5p": {"electrons_per_atom": 6.0, "centre_eV": -13.97, "lower_mark_eV": -14.3, "upper_mark_eV": -13.7}, "Cu 3d": {"electrons_per_atom": 9.7, "centre_eV": -3.25, "lower_mark_eV": -3.9, "upper_mark_eV": -2.6}, "Ga 4s": {"electrons_per_atom": 1.6, "centre_eV": -5.83, "lower_mark_eV": -7.4, "upper_mark_eV": -2.6}, "Ga 4p": {"electrons_per_atom": 2.8, "centre_eV": -1.43, "lower_mark_eV": -5.4, "upper_mark_eV": -0.2}}, "states_at_the_fermi_level_per_eV_per_atom": 0.65, "mean_states_per_eV_per_atom_in_ranges_from_the_fermi_level": {"−1.5 to 0 eV": 0.6, "−0.3 to 0 eV": 0.7, "0 to 0.3 eV": 0.59, "0 to 1.5 eV": 0.63}, "shares_at_the_fermi_level_percent": {"Ga 4p": 50, "Ba 5d": 33, "Cu 3d": 5, "Ga 4s": 3, "the rest": 9}, "states_at_the_fermi_level_per_eV_per_atom_of_its_element": {"Ba 5d": 0.58, "Cu 3d": 0.12, "Ga 4s": 0.049, "Ga 4p": 0.86}}, "ground_state": {"method": "r²SCAN", "program": "our DFT code", "energy_above_hull_meV_per_atom": 66, "magnetic_order": "none"}, "notes_on_the_results": {"notes": ["Within 1.5 eV of the Fermi level the density of states, per eV and atom and averaged over about 0.1 eV, is highest (0.97) at +1.40 eV. Within 1.5 eV of the Fermi level it is lowest (0.25) at the lower end of that range."]}, "run_times": {"this_property": ["Our DFT code, r²SCAN single point with density of states, 2 runs (8 atoms, 486 k-points, 2,816-point k-mesh for the density of states): 77 s to 1.7 min each on 16 vCPUs (AMD EPYC).", "Of these, the runs added for the analysis of the shells (methods run: r²SCAN) used 21 vCPU-minutes.", "Of these, the runs added for the analysis of the Fermi level (methods run: r²SCAN) used 27 vCPU-minutes.", "A calculation may also rest on runs that weren't added for it."]}}